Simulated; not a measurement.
{"series": "Ru adatoms on metals' bcc (211) faces", "what_changes": "the substrate's metal", "about": "These values are gathered from the members' own records, and the series may have further members that aren't given here. A pair of members is compared in the methods that have both. The methods disagree on it if two put it in opposite orders, each by more than any stated margin, and it's otherwise too close to tell if one is within that margin. Signs are counted likewise. A percentage is null where the mean size is within the margin. Agreement between methods doesn't show that they're right.", "quantities": [{"quantity": "barrier for hopping, in the easiest direction, in eV", "methods_and_checks": ["Plane-wave PAW in the DFT code. Sites and paths were searched on a learned potential that was corrected to each member's first method, and were converged in every semilocal one, while any hybrid's values are single points. A barrier for hopping is the highest saddle on the lowest route that was found from the adatom's lowest site to a copy of it, less that site's energy. On flat faces, mostly of metals, r²SCAN+rVV10's barriers have a median error of 26% against 87 measurements, which misses our mark of 20%."], "members": [{"member": "Mo(211)", "note": "Its own record lists a doubt.", "r²SCAN+rVV10": 0.606, "PBEsol": 0.62, "RPBE": 0.568}, {"member": "W(211)", "note": "Its own record lists a doubt.", "PBEsol": 0.723, "r²SCAN+rVV10": 0.708, "RPBE": 0.666}], "agreement": {"margin": 0.02, "all methods": {"on_each_member's_sign": {"agree": 2, "disagree": 0}, "on_each_pair's_order": {"agree": 1, "disagree": 0}}, "PBEsol against r²SCAN+rVV10": {"on_each_member's_sign": {"agree": 2, "disagree": 0}, "on_each_pair's_order": {"agree": 1, "disagree": 0}, "mean_difference": 0.0145, "mean_absolute_difference_as_percent_of_the_mean_size": 2.2, "mean_absolute_difference_in_changes_between_members_as_percent_of_their_mean_size": 1.0}, "RPBE against r²SCAN+rVV10": {"on_each_member's_sign": {"agree": 2, "disagree": 0}, "on_each_pair's_order": {"agree": 1, "disagree": 0}, "mean_difference": -0.04, "mean_absolute_difference_as_percent_of_the_mean_size": 6.1, "mean_absolute_difference_in_changes_between_members_as_percent_of_their_mean_size": 3.9}}}, {"quantity": "barrier for hopping, in any other direction, in eV", "methods_and_checks": ["Plane-wave PAW in the DFT code. Sites and paths were searched on a learned potential that was corrected to each member's first method, and were converged in every semilocal one, while any hybrid's values are single points. A barrier for hopping is the highest saddle on the lowest route that was found from the adatom's lowest site to a copy of it, less that site's energy. On flat faces, mostly of metals, r²SCAN+rVV10's barriers have a median error of 26% against 87 measurements, which misses our mark of 20%."], "members": [{"member": "Mo(211)", "note": "Its own record lists a doubt.", "r²SCAN+rVV10": 1.795, "PBEsol": 1.91, "RPBE": 1.601}, {"member": "W(211)", "note": "Its own record lists a doubt.", "PBEsol": 2.028, "r²SCAN+rVV10": 1.811, "RPBE": 1.631}], "agreement": {"margin": 0.02, "all methods": {"on_each_member's_sign": {"agree": 2, "disagree": 0}, "on_each_pair's_order": {"agree": 0, "disagree": 0, "too_close_to_tell": 1}}, "PBEsol against r²SCAN+rVV10": {"on_each_member's_sign": {"agree": 2, "disagree": 0}, "on_each_pair's_order": {"agree": 0, "disagree": 0, "too_close_to_tell": 1}, "mean_difference": 0.166, "mean_absolute_difference_as_percent_of_the_mean_size": 9.2, "mean_absolute_difference_in_changes_between_members_as_percent_of_their_mean_size": null}, "RPBE against r²SCAN+rVV10": {"on_each_member's_sign": {"agree": 2, "disagree": 0}, "on_each_pair's_order": {"agree": 0, "disagree": 0, "too_close_to_tell": 1}, "mean_difference": -0.187, "mean_absolute_difference_as_percent_of_the_mean_size": 10.4, "mean_absolute_difference_in_changes_between_members_as_percent_of_their_mean_size": null}}}, {"quantity": "barrier for exchange with a surface atom, in eV", "methods_and_checks": ["Plane-wave PAW in the DFT code. Sites and paths were searched on a learned potential that was corrected to each member's first method, and were converged in every semilocal one, while any hybrid's values are single points. In an exchange the adatom takes a surface atom's place, and that atom becomes the adatom. On flat faces, mostly of metals, r²SCAN+rVV10's barriers have a median error of 26% against 87 measurements, which misses our mark of 20%."], "members": [{"member": "Mo(211)", "note": "Its own record lists a doubt.", "r²SCAN+rVV10": 1.411, "PBEsol": 1.36, "RPBE": 1.301}, {"member": "W(211)", "note": "Its own record lists a doubt.", "PBEsol": 1.872, "r²SCAN+rVV10": 1.984, "RPBE": 1.818}], "agreement": {"margin": 0.02, "all methods": {"on_each_member's_sign": {"agree": 2, "disagree": 0}, "on_each_pair's_order": {"agree": 1, "disagree": 0}}, "PBEsol against r²SCAN+rVV10": {"on_each_member's_sign": {"agree": 2, "disagree": 0}, "on_each_pair's_order": {"agree": 1, "disagree": 0}, "mean_difference": -0.0815, "mean_absolute_difference_as_percent_of_the_mean_size": 4.8, "mean_absolute_difference_in_changes_between_members_as_percent_of_their_mean_size": 10.6}, "RPBE against r²SCAN+rVV10": {"on_each_member's_sign": {"agree": 2, "disagree": 0}, "on_each_pair's_order": {"agree": 1, "disagree": 0}, "mean_difference": -0.138, "mean_absolute_difference_as_percent_of_the_mean_size": 8.1, "mean_absolute_difference_in_changes_between_members_as_percent_of_their_mean_size": 9.8}}}, {"quantity": "adsorption energy, in eV", "methods_and_checks": ["Plane-wave PAW in the DFT code. Sites and paths were searched on a learned potential that was corrected to each member's first method, and were converged in every semilocal one, while any hybrid's values are single points. An adsorption energy is from the clean slab and the free atom, and is negative where the atom binds. Against 26 measured adsorption energies of metal atoms, nearly all on metals, r²SCAN+rVV10's median error is 26% (0.53 eV; always guessing the measured median gives 15%), and it binds too strongly in 21. That misses our mark of 10%."], "members": [{"member": "Mo(211)", "note": "Its own record lists a doubt.", "r²SCAN+rVV10": -6.278, "PBEsol": -7.361, "RPBE": -5.79}, {"member": "W(211)", "note": "Its own record lists a doubt.", "PBEsol": -7.72, "r²SCAN+rVV10": -6.674, "RPBE": -6.146}], "agreement": {"margin": 0.02, "all methods": {"on_each_member's_sign": {"agree": 2, "disagree": 0}, "on_each_pair's_order": {"agree": 1, "disagree": 0}}, "PBEsol against r²SCAN+rVV10": {"on_each_member's_sign": {"agree": 2, "disagree": 0}, "on_each_pair's_order": {"agree": 1, "disagree": 0}, "mean_difference": -1.06, "mean_absolute_difference_as_percent_of_the_mean_size": 16.4, "mean_absolute_difference_in_changes_between_members_as_percent_of_their_mean_size": 9.3}, "RPBE against r²SCAN+rVV10": {"on_each_member's_sign": {"agree": 2, "disagree": 0}, "on_each_pair's_order": {"agree": 1, "disagree": 0}, "mean_difference": 0.508, "mean_absolute_difference_as_percent_of_the_mean_size": 7.8, "mean_absolute_difference_in_changes_between_members_as_percent_of_their_mean_size": 10.1}}}]}